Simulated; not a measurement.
{"formula": "Ba2CaPbSe4", "space_group": "P2/m", "property": "band gap", "method": {"name": "HSE06, without phonons or spin–orbit coupling, but for the values that name the coupling", "program": "dft", "known_error": "In our tests on 56 compounds of Tl, Pb or Bi, HSE06 without spin–orbit coupling missed the measured gap by 0.5 eV on average, and was usually too wide."}, "notes": ["The change that spin–orbit coupling makes to the gap is from HSE06 made self-consistent with it.", "In our tests on 16 gaps under 4 eV, HSE06 with the coupling was 0.2 eV narrower than measured on average, and it can be 1 eV narrower in an ionic crystal.", "Coordinates of k are in the reciprocal axes of the conventional cell."], "values": {"band_gap_eV": 2.65, "gap_type": "indirect", "valence_top_at": "zone-boundary point k = (0, 0, 0.5)", "conduction_bottom_at": "Γ", "least_direct_gap_eV": 2.89, "least_direct_gap_at": "zone-boundary point k = (0.5, 0, 0)", "band_gap_with_spin_orbit_eV": 2.41, "least_direct_gap_with_spin_orbit_eV": 2.52}, "structure": {"cell": {"a": 7.716, "b": 4.467, "c": 7.774, "beta": 109.41}, "sites": [["Ba", "1a", 0, 0, 0], ["Ba", "1f", 0, 0.5, 0.5], ["Ca", "1e", 0.5, 0.5, 0], ["Pb", "1g", 0.5, 0, 0.5], ["Se", "2m", 0.2725, 0, 0.7634], ["Se", "2n", 0.2689, 0.5, 0.2498]], "relaxed_in": "r²SCAN+rVV10", "starting_structure": "a calculated one from the Alexandria database"}, "ground_state": {"method": "r²SCAN+rVV10", "program": "dft", "energy_above_hull_meV_per_atom": 33, "band_gap_eV": 2.23, "band_gap_with_spin_orbit_eV": 2.11, "magnetic_order": "none"}, "run_times": {"this_property": ["HSE06 single point with band energies, 2 runs (8 atoms): 16 s (18 k-points, bands at 2 k-points) and 22 s (45 k-points, bands at 10 k-points) on 16 vCPUs (Intel Xeon).", "HSE06+SOC single point with band energies (8 atoms, 18 k-points, bands at 2 k-points): 68 s on 16 vCPUs (Intel Xeon).", "Together these used 28 vCPU-minutes."]}}